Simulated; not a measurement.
{"step": "Ru(acac)2(CO)2* → Ru(acac)(CO)2* + acac*", "covered_by": "CH3*, 4 in the cell, or 2.5 a nm²", "abbreviations": {"acac": "acetylacetonate, C5H7O2"}, "face": "RuAl(100)", "about": "Part of a network of reactions for the thermal atomic layer deposition of RuAl on itself. The slab was cut from the crystal at rev-vdW-DF2's lattice (a = 2.993 Å), and is 8.8 Å thick, with its lowest 57% of atoms held and Al outermost. In rev-vdW-DF2 it had the lowest surface energy of 8 endings of 5 low-index faces that aren't polar, each in its smallest cell, at chemical potentials midway between those of the film's equilibria with its two neighbouring solids. In rev-vdW-DF2's tests of this slab with Cl, CO and an adatom, a finer k-mesh than the energies' moved an energy of adsorption by up to 0.02 eV (0.9%), a wider cell (where the site was the same) by 0.02 eV (0.9%), and more held layers by 0.02 eV (1.2%), where the percentages are of those energies' mean size.", "method": "Plane-wave PAW DFT in our DFT code. rev-vdW-DF2 made the structures and vibrations, from starts that learned potentials proposed, and r²SCAN+rVV10, optB88-vdW and RPBE are single points on those structures. optB88-vdW is close kin to rev-vdW-DF2, so their agreement shows little. RPBE has no dispersion, so it binds large fragments too weakly, to the slab and to each other. A star marks what is adsorbed. Energies are electronic, with no zero-point energy unless they say so. PET-MAD ran with D3 dispersion. The slab is Al72Ru54, with its lowest 72 atoms held, in a cell of 1.61 nm² by 30 Å, with a dipole correction. Its k-mesh is 2×2 shifted for structures and 3×3 for energies, which are extrapolated from a Gaussian smearing of 0.2 eV. Each energy had a search for lower electronic states. rev-vdW-DF2's also tested for a magnet, and the other methods have spin only where it found one. In a bond or a structure the slab's atoms are marked (s) and the layer's (l), and z is from the slab's highest atom under the layer alone. Atoms count as bonded within 1.22 times the sum of their covalent radii plus 0.1 Å, and hollows of different stacking aren't told apart. Wavenumbers are with the slab held still, so by the reduced mass the stretch of a bond to one of its atoms is too low, by up to about half where that atom is much the lighter. The layer is held still too, so the stretch of a heavy atom's bond to one of its light atoms can be several times too low. The layer's copies are spectators, and whatever the equation names is added to them. Every structure has that same count, which stay whole on the slab but are arranged anew, and its energy is taken against the layer alone, as its own search arranged it, which needn't be the lowest way. What is added can squeeze the spectators into the rest of a small cell, which can cost more than on a wide face at this coverage. Only a metal atom that is added, bare or in a complex, may bond to spectators, and not if one of its ligands is their like. Any other bond to one counts as another species, and so as another step. Whether such a layer would form, or last at a process's temperature, isn't tested here. Each reactant and product is at its lowest found, in a cell of its own with the whole layer. But Ru(acac)2(CO)2* was sought by landing the free molecule, so a lower form may lie behind a barrier. A path may pass through such a form, and the values still count from the given one.", "the_layer_alone_in_rev-vdW-DF2": {"copies_by_their_bonds": {"C to 1 Al": 4}}, "search": "The learned potential PET-MAD began 32 scans, tried tops in 144 further arrangements of the spectators, and refined the lowest. A further search put DFT's top on the clean face among the spectators. Another search began from a low pose of Ru(acac)2(CO)2* that DFT had relaxed. DFT tried only the lowest few paths, and a lower one may exist. Moves between sites, of the spectators too, are taken to be faster than the step.", "known_errors": ["Against 15 barriers of small molecules on Ru, Rh, Ir and NiAl, derived from measurements (three are those of functionals that match molecular beams, one of them RPBE), the mean absolute error was 0.41 eV (46% of the mean size) in rev-vdW-DF2, 0.50 (55%) in r²SCAN+rVV10, 0.35 (39%) in optB88-vdW and 0.16 (18%) in RPBE. On average rev-vdW-DF2 put the 7 from the gas 0.56 eV (77%) too low, the 5 splittings on the surface 0.29 eV (31%) too low and the 3 recombinations 0.28 eV (22%) too high. In rev-vdW-DF2, 29 differences between them of over 0.2 eV (0.87 on average) were 58% off, and 86% had the right sign. So rev-vdW-DF2 missed our pass mark (0.2 eV and 25%, with differences under 50% off and 85% right in sign). RPBE met it. Trends between faces are barely tested. No measured case had a halogen, a precursor or a large ligand, or was on Mo or a silicide.", "In all 26 whole reactions that were checked against tabulated enthalpies (of metal halides, carbonyls and RuO₄), all four methods put the way from the gaseous precursor to the film too far uphill, by a mean 1.6 to 1.9 eV a molecule (47% to 57% of the mean size). Their spread doesn't show this error, and how it's shared among the steps is unknown.", "That check is of clean faces. Among spectators only two values were checked, water's binding among O on Ru and CO's barrier to burning among O on Rh (with 0.44 of a layer, against the measured 0.5), and the mean absolute error was 0.18 eV (20% of the mean size) in rev-vdW-DF2, 0.33 (37%) in r²SCAN+rVV10, 0.18 (21%) in optB88-vdW and 0.27 (30%) in RPBE. These are too few for a pass.", "A lower arrangement may exist. A fragment that is no step's reactant has seldom had such a start.", "Of 161 random states and tops on covered faces, a search twice as long from another seed found one lower by over 0.1 eV for 29 (18%), by 1.12 eV at most, and only a higher one for 25. It found one for 1 of the 2 that had none.", "In 14 random cases with no spin in the narrower cells, VASP's r²SCAN+rVV10 gave the saddles' heights over their two ends within 0.008 eV of this program's on average (1.0% of their mean size), and 0.04 eV at worst."], "outcome": "The top is a saddle that was converged on DFT's forces, with a negative curvature along its mode. DFT relaxations from its two sides gave the structures before and after it. Those could stop at 0.05 eV/Å, so either may be a shelf and no true minimum.", "top_above_the_reactants_eV": {"covered": {"r²SCAN+rVV10": 0.88, "optB88-vdW": 0.97, "RPBE": 0.92}, "clean": {"rev-vdW-DF2": 0.81, "r²SCAN+rVV10": 0.92, "optB88-vdW": 0.78, "RPBE": 0.81}}, "top_above_the_free_molecule_eV": {"covered": {"r²SCAN+rVV10": -3.47, "optB88-vdW": -3.87, "RPBE": -0.78, "signs": "agree"}, "clean": {"rev-vdW-DF2": -3.7, "r²SCAN+rVV10": -3.53, "optB88-vdW": -4.08, "RPBE": -1.38}}, "rise_of_the_top_from_the_clean_face_eV": {"r²SCAN+rVV10": 0.06, "optB88-vdW": 0.2, "RPBE": 0.61, "signs": "agree"}, "rates": {"about": "By transition-state theory, at kT/h over the highest in free energy of the top and the two sides, with no tunnelling, diffusion or count of equivalent paths. Where two fragments meet, a constant is per site, and is to be multiplied by both coverages. The adsorbate's atoms vibrate harmonically on a rigid slab, with imaginary modes and those under 50 cm⁻¹ raised to that, which understates the entropy of what is loosely bound. They leave out the layer's own vibrations and the entropy of its arrangements. The products apart have no energy here, so no rise to them is counted.", "°C": [200, 300, 400], "forward": {"rev-vdW-DF2_zero_point_change_to_the_top_eV": -0.05, "rev-vdW-DF2_prefactor_over_the_top_at_300_°C_per_s": "3.0e+13", "log10_rate_constant_per_s": {"rev-vdW-DF2": [4.1, 5.8, 7.0], "r²SCAN+rVV10": [4.5, 6.1, 7.3], "optB88-vdW": [3.6, 5.4, 6.7], "RPBE": [4.0, 5.8, 7.0], "range": [0.9, 0.7, 0.6], "range_without_RPBE": [0.9, 0.7, 0.6]}}, "from_the_gas": {"about": "Of an ideal gas that is trapped at every collision, and then either leaves or takes this step, on 15 sites a nm². It assumes a free way to where the path begins, which may be a ready hole in the layer, so the real chance may be orders of magnitude lower.", "collisions_per_site_and_s_at_10_Pa": [4300.0, 3900.0, 3600.0], "log10_chance_per_collision_if_the_way_in_is_free": {"rev-vdW-DF2": [0.0, 0.0, 0.0], "r²SCAN+rVV10": [0.0, 0.0, 0.0], "optB88-vdW": [0.0, 0.0, 0.0], "RPBE": [0.0, -0.4, -1.1], "range": [0.0, 0.4, 1.1], "range_without_RPBE": [0.0, 0.0, 0.0]}}}, "in_rev-vdW-DF2": {"apart": {"Ru(acac)2(CO)2*": "O to 1 Al (×4); C to 1 Al"}, "along_the_path": {"before": {"eV_against_the_top_on_the_structures_mesh": -0.88, "parting_Ru1–O29_Å": 2.31, "bonded": "O to 1 Al (×5); C to 1 Al"}, "top": {"eV_against_the_top_on_the_structures_mesh": 0.0, "parting_Ru1–O29_Å": 3.01, "bonded": "Ru to 1 Al; O to 1 Al (×5)"}, "after": {"eV_against_the_top_on_the_structures_mesh": -0.72, "parting_Ru1–O29_Å": 4.21, "bonded": "Ru to 2 Al; O to 1 Al (×5); C to 1 Al"}}, "at_the_top": {"bonds_to_the_slab_Å": {"Ru1–Al(s)": [3.13], "O7–Al(s)": [1.83], "O15–Al(s)": [1.81], "O21–Al(s)": [1.85], "O29–Al(s)": [1.99], "O31–Al(s)": [2.12]}, "own_bonds_Å": {"Ru1–C6": 2.1, "C2–C6": 1.49, "Ru1–O7": 2.16, "C6–O7": 1.35, "Ru1–C8": 2.31, "C6–C8": 1.45, "C8–C10": 1.42, "C10–C11": 1.5, "C10–O15": 1.29, "C16–C20": 1.5, "C20–O21": 1.3, "C20–C22": 1.41, "C22–C24": 1.43, "C24–C25": 1.51, "C24–O29": 1.3, "Ru1–C30": 1.82, "C30–O31": 1.2, "Ru1–C32": 1.85, "C32–O33": 1.16}, "bader_charge_e": -2.8, "bader_charges_e": {"Ru1": 0.65, "C2": 0.04, "C6": 0.5, "O7": -1.32, "C8": -0.14, "C10": 0.77, "C11": 0.02, "O15": -1.36, "C16": 0.01, "C20": 0.69, "O21": -1.34, "C22": -0.19, "C24": 0.66, "C25": 0.0, "O29": -1.33, "C30": 0.71, "O31": -1.29, "C32": 0.88, "O33": -1.12}, "work_function_eV": {"the_layer_alone": 4.22, "with_it": 3.8}, "wavenumbers_cm-1": "69i 44 46 56 57 67 75 77 85 110 115 120 123 135 136 145 155 167 181 182 189 191 196 206 213 243 313 319 324 358 375 391 404 410 438 444 463 487 500 511 526 531 542 575 614 616 619 837 845 875 887 907 922 959 974 979 995 1000 1002 1006 1017 1168 1176 1219 1247 1262 1325 1332 1334 1348 1356 1370 1395 1406 1410 1416 1422 1426 1427 1431 1447 1469 1479 1695 1941 2897 2902 2922 2948 2956 2975 2986 3018 3028 3028 3036 3054 3078 3078", "to_the_nearest_spectators_Å": ["H14–H(l) 2.29", "H26–H(l) 2.33", "H17–H(l) 2.90"], "structure_Å": "Ru1 0.00 0.00 2.69; C2 -1.60 2.69 3.58; H3 -2.55 3.22 3.34; H4 -1.53 2.61 4.67; H5 -0.77 3.30 3.20; C6 -1.60 1.34 2.94; O7 -1.37 1.28 1.61; C8 -2.15 0.15 3.54; H9 -2.13 0.12 4.63; C10 -2.82 -0.94 2.93; C11 -3.17 -2.11 3.80; H12 -4.25 -2.08 4.04; H13 -2.59 -2.12 4.73; H14 -2.99 -3.04 3.24; O15 -3.24 -0.97 1.71; C16 -1.35 -5.54 2.91; H17 -2.16 -5.90 2.26; H18 -1.83 -5.11 3.81; H19 -0.72 -6.39 3.23; C20 -0.55 -4.47 2.22; O21 -1.25 -3.52 1.66; C22 0.85 -4.50 2.29; H23 1.27 -5.35 2.83; C24 1.77 -3.41 2.13; C25 3.07 -3.47 2.89; H26 3.41 -4.50 3.04; H27 2.93 -3.01 3.89; H28 3.85 -2.89 2.38; O29 1.53 -2.30 1.50; C30 1.64 0.62 2.19; O31 2.73 1.02 1.88; C32 0.74 -0.87 4.14; O33 1.17 -1.42 5.07; Al(s) 0.79 -1.30 -0.05; Al(s) -1.40 0.97 -0.19; Al(s) -3.42 -1.14 -0.09; Al(s) -1.38 -3.28 -0.17; Al(s) 2.93 0.98 -0.23; H(l) -4.93 -3.97 2.45; H(l) 3.46 -6.76 2.48; H(l) -4.96 -6.67 2.39"}}, "notes": ["On the clean face, the saddle's mode hardly changes the reacting Ru–C distance, so it's mainly another motion, such as a turn, a slide or an approach to the slab.", "The two faces' tops are bound in unlike ways, so their difference includes a change of path."], "doubts": ["The barrier to getting through the layer from the gas has no estimate here, and may be what limits this step."], "run_times": ["a search for a fragment's layers with the learned potential PET-MAD (214 atoms): 13,337 s on 16 vCPUs (Intel Xeon).", "anneals by molecular dynamics, and relaxations with a learned potential, and not DFT (142 atoms): 139 s on one shared H100.", "relaxations with a learned potential, and not DFT (142 atoms): 1 s on one shared H100.", "rev-vdW-DF2 relaxation of a slab in our DFT code, 4 runs (142 atoms): 160 to 720 s each on 16 vCPUs (AMD EPYC, Intel Xeon).", "rev-vdW-DF2 single point on a slab in our DFT code, with a search for lower electronic states, 4 runs (142 to 175 atoms): 152 to 564 s each on 16 vCPUs (AMD EPYC, Intel Xeon).", "a search for a fragment's poses with the learned potential PET-MAD (159 atoms): 1,944 s on 16 vCPUs (AMD EPYC).", "a search for a step's saddles with the learned potential PET-MAD, 4 runs (159 to 175 atoms): 1,414 to 6,501 s each on 16 vCPUs (AMD EPYC).", "a search for a fragment's poses among spectators with the learned potential PET-MAD (175 atoms): 840 s on 16 vCPUs (Intel Xeon).", "a run of our DFT code that needed more memory (175 atoms): 12,131 s on 16 vCPUs (AMD EPYC).", "rev-vdW-DF2 search for a saddle and its ends in our DFT code, with the learned potential PET-MAD choosing the steps (175 atoms): 6,250 s on 32 vCPUs (AMD EPYC).", "r²SCAN+rVV10 single point on a slab in our DFT code, with a search for lower electronic states, 2 runs (142 to 175 atoms): 430 to 611 s each on 16 vCPUs (Intel Xeon).", "optB88-vdW single point on a slab in our DFT code, with a search for lower electronic states, 2 runs (142 to 175 atoms): 97 to 136 s each on 16 vCPUs (AMD EPYC).", "RPBE single point on a slab in our DFT code, with a search for lower electronic states, 2 runs (142 to 175 atoms): 81 to 168 s each on 16 vCPUs (AMD EPYC, Intel Xeon).", "rev-vdW-DF2 search for a saddle and its ends in our DFT code, with the learned potential PET-MAD choosing the steps, 2 runs (175 atoms): 1,372 to 1,852 s each on 16 vCPUs (AMD EPYC, Intel Xeon).", "rev-vdW-DF2 force constants of an adsorbate by finite differences in our DFT code, 6 runs (175 atoms): 1,046 to 4,521 s each on 16 vCPUs (AMD EPYC, Intel Xeon)."]}